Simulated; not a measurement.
{"formula": "CaSi2O5", "space_group": "C2/c", "property": "a first look at the mean thermal expansion and, from orthorhombic up, each axis's", "method": {"name": "quasi-harmonic phonons in a learned potential, starting from the crystal as relaxed in r²SCAN", "program": "the learned potential PET-OMAD", "settings": {"potential": "PET-OMAD"}, "run_in": "PET-OMAD", "by_quantity": ["bulk modulus: PET-OMAD, Reuss's bound at 300 K, on a structure that the potential relaxed and DFT didn't", "Grüneisen parameter: PET-OMAD, quasi-harmonic to first order, on a structure that the potential relaxed and DFT didn't, at 300 K", "heat capacity: PET-OMAD, quasi-harmonic to first order, at constant pressure, on a structure that the potential relaxed and DFT didn't, at 300 K", "linear thermal expansion: PET-OMAD, quasi-harmonic to first order, on a structure that the potential relaxed and DFT didn't, at 300 K; a mean over directions", "mean linear thermal expansion: PET-OMAD, quasi-harmonic to first order, on a structure that the potential relaxed and DFT didn't; a mean over directions"], "in_general": "The potential, not DFT, relaxes the crystal, whose phonons are calculated with it pulled and pushed. Grüneisen's relation gives the expansion, at the volume of 0 K. A potential's phonons can change erratically with strain. Which axis expands most is often wrong. The potential gives the forces and stresses. Our own scripts relax the crystal and take its compliance and force constants by finite differences, phonopy interpolates those, and the scripts sum over the modes.", "caveats": ["This first-order formula was chosen here over the full quasi-harmonic one because it matched measured expansions better, and this crystal may have been among those compared."]}, "structure": {"cell": {"a": 6.355, "b": 8.393, "c": 6.561, "beta": 113.35}, "sites": [["Ca", "4e", 0, 0.3286, 0.25], ["Si", "4a", 0, 0, 0], ["Si", "4e", 0, 0.6857, 0.25], ["O", "4e", 0, 0.0593, 0.25], ["O", "8f", 0.0957, 0.2003, 0.6037], ["O", "8f", 0.1977, 0.4332, 0.9129]], "relaxed_in": "r²SCAN", "starting_structure": "a guess that was made from an entry of the Crystallography Open Database, and that a learned potential may have relaxed"}, "values": {"mean_linear_thermal_expansion_at_300_K_by_a_learned_potential_in_10⁻⁶/K": 5.0, "mean_linear_thermal_expansion_from_300_to_1000_K_by_a_learned_potential_in_10⁻⁶/K": 6.8, "mean_Grüneisen_parameter_at_300_K_by_a_learned_potential": 0.88, "thermal_pressure_coefficient_at_300_K_by_a_learned_potential_in_MPa/K": 2.36, "Reuss_bulk_modulus_at_300_K_by_a_learned_potential_in_GPa": "155.1 (and 160.8 at 0 K without vibrations)", "heat_capacity_at_constant_pressure_at_300_K_by_a_learned_potential_in_J/(K·mol_of_atoms)": 16.4, "thermal_expansion_along_a_at_300_K_by_a_learned_potential_in_10⁻⁶/K": null, "thermal_expansion_along_b_at_300_K_by_a_learned_potential_in_10⁻⁶/K": null, "thermal_expansion_along_c_at_300_K_by_a_learned_potential_in_10⁻⁶/K": null}, "notes_on_the_results": {"notes": ["Thermal expansion, quasi-harmonic to first order, in the learned potential PET-OMAD, which learned PBEsol. The potential itself relaxed the crystal, to 10.07 Å³ per atom, and every value here is for that structure, which DFT didn't relax. The phonons are on a dense mesh, with the crystal pulled and pushed a little. This tool gives the axes only where the symmetry is clearly orthorhombic or higher. It leaves out electrons, spins, defects, melting and other changes of phase, and any anharmonicity beyond the modes' shift with strain.", "At 300 K the mean linear coefficient is 5.0 × 10⁻⁶/K. The mean coefficient is 1.1 at 100 K, 3.5 at 200 K, 6.0 at 400 K, 6.6 at 500 K, 7.2 at 700 K, 7.5 at 1000 K and 7.7 at 1300 K, and averages 6.8 from 300 to 1000 K. The modes and the stiffness are kept as at 0 K, so a real crystal's coefficient usually rises further when hot.", "At 300 K the coefficient is the mean Grüneisen parameter, 0.88, times the heat capacity, 2.67 J/(K cm³), over three times the bulk modulus, 156.2 GPa by Reuss's bound, all at the volume that zero-point motion gives at 0 K. The first two multiply to the thermal pressure coefficient, by which the pressure rises at fixed volume: 2.36 MPa/K.", "The lowest third of the modes, at 231 cm⁻¹ on average and with 48% of their kinetic energy on O, have a Grüneisen parameter of 0.84, and add 2.2 × 10⁻⁶/K to the mean coefficient. For the middle third (433 cm⁻¹, 69% on O) those are 0.91 and 1.9, and for the highest (781 cm⁻¹, 70% on O) 0.95 and 1.0.", "Zero-point motion changes the static crystal's volume by +0.86%, and warming to 300 K by a further +0.21%. That takes the bulk modulus from the static crystal's 160.8 GPa to 155.1. The heat capacity at 300 K is 16.3 J/(K·mol of atoms) at constant volume, and 16.4 at constant pressure."]}, "run_times": {"this_calculation": ["The learned potential PET-OMAD, relaxation (16 atoms): 10 s on 4 vCPUs (AMD EPYC).", "The learned potential PET-OMAD, relaxation, and quasi-harmonic phonons in supercells (16-atom unit cell): 57 s on 4 vCPUs (AMD EPYC).", "Together these used 4.5 vCPU-minutes."]}}